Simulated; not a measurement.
{"material": "Cd(0001) on Ta-ended Ta₂B(001) (CuAl₂ structure)", "family": "metal films on borides", "design": {"metal": "Cd(0001)", "substrate": "Ta2B(001):Ta"}, "interface": "Cd(0001) on Ta-ended Ta₂B(001) (CuAl₂ structure)", "metal_structure": "hcp", "model": "A clean film on a clean face, at 0 K. It is strained to a common cell with at least six of its atoms to a layer, and never to a smaller one or a multiple of that, even where the two lattices match, so it usually meets the face at many different sites. The work of adhesion is the work to part them, or twice the metal's surface energy if that is less. The contact angle follows from it by the Young–Dupré equation.", "method": "r²SCAN+rVV10 with PAW at 450 eV, in the DFT code. The learned potential PET-MAD searched for the face's reconstruction and the film's placing, and DFT relaxed the lowest that it found, with the ceramic's lower half held and the film's outer layers rigid. There is no dipole correction. Each material's crystal and surface energy, and an insulator's band edges, were calculated once beforehand, and aren't among this design's timed runs.", "check_against_measurements": {"summary": "The work of adhesion was compared with published wetting, mostly read at second hand (Samsonov 1973, Passerone 2006 and 2007, and others). Nearly all is of liquid drops, whose works were divided by 0.78, the median ratio of the liquids' measured tensions to the calculated surface energies. On 18 pairs, changes were 1.21 J/m² off, against 1.36 for predicting none. All 18 were calculated to wet fully, though 13 were measured at over 90°, perhaps on oxidised faces. Each value is then twice the metal's surface energy, whatever the substrate. With one disputed pair, Cu on TiB₂, the method is no better than predicting no change. The height is unchecked. Those pairs are all on TiB₂, ZrB₂ and HfB₂, so the other borides are unchecked, as are films of Sb, Bi and compounds.", "properties": {"work of adhesion": {"bar": "missed, with an error in a change of 1.21 J/m² where at most 0.45 was allowed, and 55% of signs right where 80% were needed", "least_change_taken_as_resolved": "1.3 J/m²"}}}, "warnings": ["This face's ending names its highest atoms, or an ionic crystal's highest cation, which needn't make up its whole outer plane."], "work_of_adhesion_J_per_m2": 0.92, "work_to_part_J_per_m2": 2.57, "work_to_part_before_sides_relax_J_per_m2": 2.73, "work_to_part_by_PET_MAD_J_per_m2": 2.15, "given_back_as_sides_relax_J_per_m2": {"film": 0.11, "ceramic": 0.05}, "contact_angle_degrees": 0, "metal_surface_energy_J_per_m2": 0.46, "ceramic_surface_energy_mean_of_both_faces_J_per_m2": 3.34, "first_layer_above_highest_ceramic_atom_angstrom": 2.53, "first_layer_to_nearest_ceramic_atom": {"Cd–Ta": {"least_angstrom": 2.89, "mean_angstrom": 2.95, "film_atoms": 13, "film_atoms_near_the_least": 13, "near_means_within_angstrom": 0.35}, "Cd–B": {"least_angstrom": 3.64, "mean_angstrom": 4.06, "film_atoms": 13, "film_atoms_near_the_least": 3, "near_means_within_angstrom": 0.35}}, "in_the_top_angstrom_of_a_cell_of_the_bare_face": "4 Ta", "area_angstrom2": 100.1, "film_principal_strains": [0.0638, -0.0521], "angle_as_laid_between_film_shortest_in_plane_bond_and_face_shortest_repeat_degrees": 8.1, "k_mesh": [3, 2, 1], "crystals": ["Ta₂B is indexed in I4/mcm, with a = 5.775 Å, c = 4.853 Å, as DFT relaxed it. It started from the Crystallography Open Database's entry 1511330, which PET-MAD relaxed first."], "structure_relaxed_by_PET_MAD": {"cell_angstrom": [[5.775, 5.775, 0.0], [-11.55, 5.775, 0.0], [0.0, 0.0, 29.688]], "elements": ["Ta", "Ta", "Ta", "Ta", "Ta", "Ta", "Ta", "Ta", "Ta", "Ta", "Ta", "Ta", "B", "B", "B", "B", "B", "B", "Ta", "Ta", "Ta", "Ta", "Ta", "Ta", "Ta", "Ta", "Ta", "Ta", "Ta", "Ta", "B", "B", "B", "B", "B", "B", "Ta", "Ta", "Ta", "Ta", "Ta", "Ta", "Ta", "Ta", "Ta", "Ta", "Ta", "Ta", "B", "B", "B", "B", "B", "B", "Ta", "Ta", "Ta", "Ta", "Ta", "Ta", "Ta", "Ta", "Ta", "Ta", "Ta", "Ta", "B", "B", "B", "B", "B", "B", "Cd", "Cd", "Cd", "Cd", "Cd", "Cd", "Cd", "Cd", "Cd", "Cd", "Cd", "Cd", "Cd", "Cd", "Cd", "Cd", "Cd", "Cd", "Cd", "Cd", "Cd", "Cd", "Cd", "Cd", "Cd", "Cd", "Cd", "Cd", "Cd", "Cd", "Cd", "Cd", "Cd", "Cd", "Cd", "Cd", "Cd", "Cd", "Cd", "Cd", "Cd", "Cd", "Cd", "Cd", "Cd", "Cd", "Cd", "Cd", "Cd", "Cd", "Cd", "Cd"], "positions_angstrom": [[-1.019, 3.829, 13.406], [-6.711, 3.88, 13.474], [-6.735, 9.708, 13.446], [1.044, 7.683, 13.486], [-4.816, 7.682, 13.468], [0.952, 1.839, 13.439], [-3.788, 4.801, 13.463], [-9.634, 4.774, 13.471], [1.852, 4.685, 13.474], [3.787, 6.725, 13.367], [-1.885, 6.813, 13.472], [-7.72, 6.811, 13.48], [-2.893, 2.891, 12.156], [-2.878, 8.672, 12.293], [-8.671, 8.649, 12.248], [-5.769, 5.783, 12.337], [-5.777, 11.54, 12.227], [-0.001, 5.772, 12.339], [1.893, 6.733, 11.027], [-3.862, 6.754, 11.04], [-9.632, 6.737, 11.023], [-0.962, 1.915, 11.003], [-0.964, 7.692, 11.035], [-6.744, 7.682, 11.038], [-1.909, 4.83, 11.018], [-7.68, 4.808, 11.045], [3.854, 4.796, 11.018], [-4.817, 3.882, 11.04], [-4.794, 9.626, 11.031], [0.966, 3.862, 11.022], [-5.774, 5.78, 9.812], [0.002, -0.012, 9.85], [-0.001, 5.776, 9.799], [-2.897, 2.89, 9.902], [-2.88, 8.664, 9.844], [2.886, 2.88, 9.848], [-0.963, 3.85, 8.572], [-6.738, 3.85, 8.572], [-6.738, 9.626, 8.572], [0.963, 7.7, 8.572], [-4.812, 7.7, 8.572], [0.963, 1.925, 8.572], [-3.85, 4.812, 8.572], [-3.85, 10.588, 8.572], [1.925, 4.812, 8.572], [-1.925, 0.963, 8.572], [-1.925, 6.738, 8.572], [-7.7, 6.738, 8.572], [-2.888, 2.888, 7.351], [-2.888, 8.663, 7.351], [2.888, 2.888, 7.351], [-5.776, 5.775, 7.35], [5.775, 5.775, 7.35], [-0.0, 5.775, 7.35], [1.92, 6.743, 6.147], [-3.856, 6.743, 6.147], [-9.631, 6.743, 6.147], [-0.968, 1.92, 6.148], [-0.968, 7.695, 6.148], [-6.743, 7.695, 6.148], [-1.92, 4.808, 6.148], [-7.696, 4.808, 6.148], [3.855, 4.808, 6.148], [-4.808, 3.854, 6.148], [-4.808, 9.63, 6.148], [0.967, 3.854, 6.148], [-5.776, 5.774, 5.5], [-5.776, 11.55, 5.5], [-0.0, 5.774, 5.5], [-2.888, 2.888, 5.5], [-2.888, 8.663, 5.5], [2.887, 2.888, 5.5], [-0.816, 17.674, 15.95], [-5.368, 14.776, 16.013], [-8.473, 14.197, 15.729], [-3.995, 17.527, 16.094], [-7.374, 16.704, 16.024], [-10.761, 15.971, 16.088], [-13.768, 15.8, 16.093], [-6.33, 19.29, 16.017], [-9.311, 18.629, 16.042], [-12.216, 18.465, 16.13], [-15.266, 18.129, 16.023], [-10.878, 21.034, 15.994], [-2.471, 14.999, 15.917], [-5.272, 12.96, 18.626], [-3.898, 15.651, 18.638], [-7.028, 15.173, 18.605], [-2.513, 18.301, 18.628], [-5.727, 17.824, 18.671], [-8.873, 17.319, 18.726], [-11.989, 16.865, 18.745], [-10.146, 14.65, 18.644], [-7.574, 20.003, 18.71], [-10.658, 19.539, 18.688], [-13.772, 19.117, 18.677], [-15.141, 16.452, 18.682], [-0.857, 16.006, 18.581], [-1.097, 17.571, 21.402], [-5.54, 14.461, 21.402], [-8.65, 14.017, 21.402], [-4.207, 17.127, 21.402], [-7.317, 16.682, 21.402], [-10.426, 16.238, 21.402], [-13.536, 15.794, 21.402], [-5.984, 19.348, 21.402], [-9.094, 18.904, 21.402], [-12.204, 18.459, 21.402], [-15.313, 18.015, 21.402], [-10.871, 21.125, 21.402], [-2.43, 14.905, 21.402], [-5.392, 12.832, 24.188], [-4.059, 15.498, 24.188], [-7.169, 15.053, 24.188], [-2.726, 18.163, 24.188], [-5.836, 17.719, 24.188], [-8.946, 17.275, 24.188], [-12.055, 16.83, 24.188], [-10.278, 14.609, 24.188], [-7.613, 19.94, 24.188], [-10.723, 19.496, 24.188], [-13.832, 19.052, 24.188], [-15.165, 16.386, 24.188], [-0.949, 15.942, 24.188]]}, "structure_relaxed_by_DFT": {"cell_angstrom": [[5.775, 5.775, 0.0], [-11.55, 5.775, 0.0], [0.0, 0.0, 29.688]], "elements": ["Ta", "Ta", "Ta", "Ta", "Ta", "Ta", "Ta", "Ta", "Ta", "Ta", "Ta", "Ta", "B", "B", "B", "B", "B", "B", "Ta", "Ta", "Ta", "Ta", "Ta", "Ta", "Ta", "Ta", "Ta", "Ta", "Ta", "Ta", "B", "B", "B", "B", "B", "B", "Ta", "Ta", "Ta", "Ta", "Ta", "Ta", "Ta", "Ta", "Ta", "Ta", "Ta", "Ta", "B", "B", "B", "B", "B", "B", "Ta", "Ta", "Ta", "Ta", "Ta", "Ta", "Ta", "Ta", "Ta", "Ta", "Ta", "Ta", "B", "B", "B", "B", "B", "B", "Cd", "Cd", "Cd", "Cd", "Cd", "Cd", "Cd", "Cd", "Cd", "Cd", "Cd", "Cd", "Cd", "Cd", "Cd", "Cd", "Cd", "Cd", "Cd", "Cd", "Cd", "Cd", "Cd", "Cd", "Cd", "Cd", "Cd", "Cd", "Cd", "Cd", "Cd", "Cd", "Cd", "Cd", "Cd", "Cd", "Cd", "Cd", "Cd", "Cd", "Cd", "Cd", "Cd", "Cd", "Cd", "Cd", "Cd", "Cd", "Cd", "Cd", "Cd", "Cd"], "positions_angstrom": [[-1.014, 3.796, 13.361], [-6.707, 3.849, 13.393], [-6.727, 9.687, 13.4], [1.033, 7.688, 13.416], [-4.828, 7.697, 13.399], [0.949, 1.875, 13.387], [-3.772, 4.779, 13.411], [-9.605, 4.767, 13.406], [1.89, 4.7, 13.388], [3.767, 6.722, 13.339], [-1.92, 6.812, 13.398], [-7.736, 6.788, 13.418], [-2.894, 2.885, 12.112], [-2.888, 8.67, 12.23], [-8.66, 8.647, 12.2], [-5.771, 5.776, 12.297], [-5.774, 11.544, 12.233], [-0.004, 5.768, 12.293], [1.912, 6.717, 10.975], [-3.845, 6.734, 10.986], [-9.621, 6.721, 10.979], [-0.954, 1.919, 10.966], [-0.952, 7.702, 10.98], [-6.726, 7.692, 10.984], [-1.922, 4.83, 10.975], [-7.699, 4.823, 10.985], [3.843, 4.813, 10.974], [-4.828, 3.864, 10.984], [-4.82, 9.617, 10.977], [0.951, 3.842, 10.967], [-5.774, 5.777, 9.781], [-0.001, -0.007, 9.794], [-0.004, 5.774, 9.775], [-2.892, 2.887, 9.883], [-2.884, 8.664, 9.827], [2.888, 2.879, 9.833], [-0.963, 3.85, 8.572], [-6.738, 3.85, 8.572], [-6.738, 9.626, 8.572], [0.963, 7.7, 8.572], [-4.812, 7.7, 8.572], [0.963, 1.925, 8.572], [-3.85, 4.812, 8.572], [-3.85, 10.588, 8.572], [1.925, 4.812, 8.572], [-1.925, 0.963, 8.572], [-1.925, 6.738, 8.572], [-7.7, 6.738, 8.572], [-2.888, 2.888, 7.351], [-2.888, 8.663, 7.351], [2.888, 2.888, 7.351], [-5.776, 5.775, 7.35], [5.775, 5.775, 7.35], [-0.0, 5.775, 7.35], [1.92, 6.743, 6.147], [-3.856, 6.743, 6.147], [-9.631, 6.743, 6.147], [-0.968, 1.92, 6.148], [-0.968, 7.695, 6.148], [-6.743, 7.695, 6.148], [-1.92, 4.808, 6.148], [-7.696, 4.808, 6.148], [3.855, 4.808, 6.148], [-4.808, 3.854, 6.148], [-4.808, 9.63, 6.148], [0.967, 3.854, 6.148], [-5.776, 5.774, 5.5], [-5.776, 11.55, 5.5], [-0.0, 5.774, 5.5], [-2.888, 2.888, 5.5], [-2.888, 8.663, 5.5], [2.887, 2.888, 5.5], [-0.812, 17.716, 15.919], [-5.36, 14.784, 15.952], [-8.521, 14.199, 15.736], [-4.046, 17.518, 16.01], [-7.407, 16.71, 15.953], [-10.781, 16.025, 16.012], [-13.752, 15.818, 15.999], [-6.319, 19.289, 15.93], [-9.313, 18.681, 15.976], [-12.222, 18.523, 16.048], [-15.257, 18.148, 15.959], [-10.864, 21.089, 15.94], [-2.455, 15.05, 15.881], [-5.231, 13.001, 18.531], [-3.861, 15.704, 18.527], [-6.982, 15.217, 18.521], [-2.475, 18.351, 18.493], [-5.694, 17.87, 18.556], [-8.82, 17.366, 18.612], [-11.953, 16.903, 18.621], [-10.099, 14.704, 18.552], [-7.526, 20.049, 18.577], [-10.629, 19.565, 18.567], [-13.754, 19.144, 18.563], [-15.114, 16.472, 18.573], [-0.827, 16.044, 18.501], [-1.095, 17.602, 21.196], [-5.537, 14.492, 21.196], [-8.647, 14.048, 21.196], [-4.204, 17.158, 21.196], [-7.314, 16.713, 21.196], [-10.424, 16.269, 21.196], [-13.534, 15.825, 21.196], [-5.981, 19.379, 21.196], [-9.091, 18.934, 21.196], [-12.201, 18.49, 21.196], [-15.311, 18.046, 21.196], [-10.868, 21.156, 21.196], [-2.428, 14.936, 21.196], [-5.389, 12.863, 23.982], [-4.056, 15.529, 23.982], [-7.166, 15.084, 23.982], [-2.724, 18.194, 23.982], [-5.833, 17.75, 23.982], [-8.943, 17.306, 23.982], [-12.053, 16.861, 23.982], [-10.276, 14.64, 23.982], [-7.61, 19.971, 23.982], [-10.72, 19.527, 23.982], [-13.83, 19.083, 23.982], [-15.163, 16.417, 23.982], [-0.947, 15.973, 23.982]]}, "work_of_adhesion_is_capped": "The calculated work to part is larger than the metal's own work of cohesion, so the work of adhesion is the latter. The work to part is the interface's, and a margin of under about 0.1 J/m² doesn't settle which would break first.", "run_times": ["search of a film's placings with PET-MAD (124 atoms): 59 s on 16 vCPUs (AMD EPYC).", "r²SCAN+rVV10 relaxation of a slab, 5 runs (52 to 124 atoms): 124 to 706 s each on 16 vCPUs (Intel Xeon)."]}